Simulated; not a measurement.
{"formula": "TlBr", "space_group": "Fm-3m", "property": "refractive index and optical absorption", "method": {"name": "r²SCAN+rVV10 by independent particles, moved to HSE06's gap, without excitons, local fields, phonons or spin–orbit coupling", "program": "dft", "known_error": "In our tests on 54 crystals with direct gaps over 1.2 eV, it missed the refractive index measured below the gap by 3% on average, while Abbe numbers were about a quarter too high, and absorption near the edge was often only half the measured."}, "notes": ["The onsets share the error of HSE06's gap. In our tests on ten halides of Tl or Pb, HSE06 without spin–orbit coupling missed the measured gap by 0.3 eV on average, either way.", "In our tests on five halides of Tl or Pb, HSE06's gap with the coupling was 0.4 to 1.0 eV narrower than the measured one.", "The remaining notes are on the crystal's structure and ground state.", "A real form can lie above another if it is made at high pressure or temperature. DFT can also misrank two forms, as r²SCAN puts rutile above anatase, and hcp Co above bcc.", "Without spin–orbit coupling, the gap in r²SCAN+rVV10 of a halide of Tl or Pb is typically about 10% too narrow.", "With spin–orbit coupling a gap in r²SCAN+rVV10 is usually too narrow, so it needn't be nearer the real one than the gap without."], "caution": "Some of these results are doubtful; see the notes after them.", "structure": {"cell": {"a": 6.602}, "sites": [["Tl", "4a", 0, 0, 0], ["Br", "4b", 0.5, 0.5, 0.5]], "relaxed_in": "r²SCAN+rVV10", "starting_structure": "a calculated one from the Materials Project"}, "values": {"refractive_index_at_long_wavelengths": 2.2, "electronic_permittivity": 4.86, "refractive_index_at_589_nm": 2.34, "abbe_number": null, "onset_of_direct_absorption_at_1_per_μm_eV": 2.74, "onset_above_band_gap_eV": 0.03, "onset_of_direct_absorption_at_10_per_μm_eV": 3.75, "direct_absorption_at_589_nm_per_μm": 0, "efficiency_of_an_ideal_solar_cell_0.5_μm_thick_by_direct_absorption_percent": 7.7}, "measured": ["Measured on TlBr (Pm-3m): electronic permittivity 5.64 (2 K).", "Measured on TlBr (Pm-3m): electronic permittivity 5.4 (table mostly at 300 K).", "Measured on TlBr (cubic, Pm-3m): electronic permittivity 5.34.", "Measured on TlBr (Pm-3m): refractive index 2.418 (at 589 nm).", "Measured on TlBr (Pm-3m): refractive index 2.42 (single crystal, at 589 nm)."], "ground_state": {"method": "r²SCAN+rVV10", "program": "dft", "energy_above_hull_meV_per_atom": 34, "magnetic_order": "none"}, "notes_on_the_results": {"notes": ["Every transition is moved up by 0.42 eV, which makes the least direct gap 2.71 eV, as in HSE06. That is also its band gap.", "The transition across r²SCAN+rVV10's least direct gap, at L, is allowed: its Kane energy 2|p|²/m is 1.37 eV, as a mean over polarisations.", "Up to 10 eV, the mean ε₂, smoothed by 0.1 eV, has peaks of 11 at 5.5 eV and 2.5 at 9.4 eV.", "The index rises by 0.1295 from 656 to 486 nm, for an Abbe number of 10.3, which doesn't count, since the crystal absorbs at or near those wavelengths.", "Sunlight (AM1.5G) offers 3.9 mA/cm² above the band gap of 2.71 eV, of which a film 500 nm thick on a mirror, with no reflection at its front, absorbs 3.5. With only the radiative loss of a perfect absorber with that gap, a film's efficiency would be 7.7%.", "Spin–orbit coupling, which is left out, narrows the least direct gap by 0.24 eV, and may move the onsets by as much.", "The remaining notes are on the crystal's structure and ground state.", "The crystal lies 34 meV per atom above another structure of this formula, a measured one (COD 9008825) in space group Pm-3m."]}, "run_times": {"this_property": ["HSE06 single point with band energies (2 atoms, 5×5×5 k-mesh, bands at 1 k-point): 5 s on 16 vCPUs (AMD EPYC).", "r²SCAN+rVV10 single point with independent-particle optics (2 atoms, 6×6×6 k-mesh, 24 bands, k·p interpolation between the k-points): 10 s on 4 vCPUs (AMD EPYC).", "r²SCAN+rVV10 single point with independent-particle optics (2 atoms, 6×6×6 k-mesh, 1 k-point for the optics, 5 empty bands): 4 s on 4 vCPUs (AMD EPYC).", "Together these used 2.3 vCPU-minutes."]}}